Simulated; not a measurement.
{"formula": "Ba2Sr2Sn15", "space_group": "R-3m", "property": "electric field gradients and quadrupole couplings", "method": {"name": "r²SCAN", "program": "dft", "known_error": "In our tests on 74 crystals, 83 quadrupole couplings of various elements lay typically 10% from the measured ones, and within 25% four times in five, though small ones can be far off."}, "notes": ["The gradients are for atoms at rest. Vzz is the tensor's principal value of largest size. A coupling is the size of eQVzz/h, for the isotope's tabulated quadrupole moment Q (Stone, IAEA, INDC(NDS)-0833, 2021). A site's number counts its element's sites in the structure's order.", "Spin–orbit coupling is left out, which can move the gradients at and beside Sn. In our tests it moved some heavy elements' by next to nothing, and Bi's in Bi₂Se₃ by over half.", "The remaining notes are on the crystal's structure and ground state.", "r²SCAN puts grey tin, the reference for Sn, about 0.1 eV per atom too far below white tin, the metal (against the real difference in Mehl et al., arXiv:2010.07168). So a metal's formation energy can be about 0.1 eV too high for each Sn atom, as our fit to measured intermetallics also finds, with a wide scatter. That changes its energy above the hull only where elemental Sn is a competing phase."], "caution": "Some of these results are doubtful; see the notes after them.", "structure": {"cell": {"a": 10.505, "c": 18.585}, "sites": [["Ba", "6c", 0, 0, 0.3494], ["Sr", "6c", 0, 0, 0.105], ["Sn", "9d", 0.5, 0, 0.5], ["Sn", "18f", 0.2904, 0, 0], ["Sn", "18h", 0.1646, 0.8354, 0.4608]], "relaxed_in": "r²SCAN", "starting_structure": "a calculated one from the Alexandria database"}, "values": {"sites": {"Ba": {"Vzz_1e21_V_per_m2": 3.89, "asymmetry": 0.0, "Vzz_axis": "along c", "isotope": "137Ba", "quadrupole_coupling_size_MHz": 22.2, "highest_NQR_line_MHz": 11.1}, "Sr": {"Vzz_1e21_V_per_m2": 3.3, "asymmetry": 0.0, "isotope": "87Sr", "quadrupole_coupling_size_MHz": 24.3, "highest_NQR_line_MHz": 4.05}, "Sn1": {"Vzz_1e21_V_per_m2": -16.6, "asymmetry": 0.55}, "Sn2": {"Vzz_1e21_V_per_m2": 8.78, "asymmetry": 0.74}, "Sn3": {"Vzz_1e21_V_per_m2": -16.0, "asymmetry": 0.12}}}, "ground_state": {"method": "r²SCAN", "program": "dft", "energy_above_hull_meV_per_atom": 160, "magnetic_order": "none"}, "notes_on_the_results": {"notes": ["At Sr, Sn1, Sn2 and Sn3, a coarser mesh of k-points may change the gradient by up to a quarter, or by 0.04 × 10²¹ V/m² where it is small."]}, "run_times": {"this_property": ["r²SCAN single point with electric field gradients, 2 runs (19 atoms): 17 s (175 k-points) and 33 s (400 k-points) on 16 vCPUs (Intel Xeon)."]}}